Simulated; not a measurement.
{"formula": "MnCo3", "space_group": "Immm", "property": "orbital make-up of the electronic states", "method": {"name": "r²SCAN, with Löwdin's projections of the states", "program": "our DFT code", "known_error": "In our tests on 61 crystals, our DFT code and VASP agreed within 0.05 eV on a centre and 1 point on a share nine times in ten, but another choice of orbitals often changes a share by 10 to 60% of itself, and typically moves a centre by 0.1 eV, or by 0.3 for an early metal's d and 0.7 for a metal's p."}, "notes": ["Our DFT code projects the states on free atoms' orbitals, made orthogonal by Löwdin's method, and our own script averages over energy, so counts and shares are approximate.", "A shell's centre is the mean energy of the middle 80% of its filled states, over all its element's atoms, and its marks are the means around their 10% and 90% points. Its count includes its share of the bonds, so a formally empty shell has one too.", "Energies are from the Fermi level, and states are counted down to −12 eV. A shell may have gaps between its marks, so its centre is a mean and needn't be a level. Weight in a distant band can pull a mark far out, and the centre too.", "Densities of states are of both spins, and are converged to about 5%, except beside narrow peaks and in dips. Those at the Fermi level are averaged over about 0.1 eV, so beside a steep edge they take in its tail.", "The rest of the states lies in shells that aren't named, such as most elements' outer s, or in no orbital, as between the atoms. Most metals' empty p shells aren't projected on, so their neighbours' counts and shares take in part of that weight.", "The remaining notes are on the crystal's structure and ground state.", "r²SCAN can give a metal moments that are too large, or that the real one lacks, and can choose the wrong order."], "structure": {"cell": {"a": 2.836, "b": 4.03, "c": 8.083}, "sites": [["Mn", "2a", 0, 0, 0], ["Co", "2c", 0.5, 0.5, 0], ["Co", "4j", 0.5, 0, 0.2572]], "relaxed_in": "r²SCAN", "starting_structure": "a calculated one from the Alexandria database"}, "values": {"filled_shells": {"Mn 3d": {"electrons_per_atom": 5.8, "centre_eV": -2.36, "lower_mark_eV": -4.7, "upper_mark_eV": -1.0}, "Co 3d": {"electrons_per_atom": 7.7, "centre_eV": -2.99, "lower_mark_eV": -5.0, "upper_mark_eV": -1.3}}, "states_at_the_fermi_level_per_eV_per_atom": 0.51, "mean_states_per_eV_per_atom_in_ranges_from_the_fermi_level": {"−1.5 to 0 eV": 0.83, "−0.3 to 0 eV": 0.45, "0 to 0.3 eV": 0.61, "0 to 1.5 eV": 0.93}, "shares_at_the_fermi_level_percent": {"Co 3d": 72, "Mn 3d": 12, "the rest": 16}, "states_at_the_fermi_level_per_eV_per_atom_of_its_element": {"Mn 3d": 0.25, "Co 3d": 0.48}}, "ground_state": {"method": "r²SCAN", "program": "our DFT code", "energy_above_hull_meV_per_atom": 0, "magnetic_order": "ferromagnetic"}, "notes_on_the_results": {"notes": ["Within 1.5 eV of the Fermi level the density of states, per eV and atom and averaged over about 0.1 eV, is highest (1.66) at the lower end of that range. Within 1.5 eV of the Fermi level it is lowest (0.44) at −0.25 eV."]}, "run_times": {"this_property": ["Our DFT code, r²SCAN single point with density of states (4 atoms, 13×13×13 k-mesh, 24×24×24 k-mesh for the density of states, spin-polarised): 50 s on 16 vCPUs (AMD EPYC)."]}}